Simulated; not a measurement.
{"formula": "Y8P4Se3S", "space_group": "R-3m", "property": "electric field gradients and quadrupole couplings", "method": {"name": "r²SCAN", "program": "dft", "known_error": "In our tests on 74 crystals, 83 quadrupole couplings of various elements lay typically 10% from the measured ones, and within 25% four times in five, though small ones can be far off."}, "notes": ["The gradients are for atoms at rest. Vzz is the tensor's principal value of largest size. A coupling is the size of eQVzz/h, for the isotope's tabulated quadrupole moment Q (Stone, IAEA, INDC(NDS)-0833, 2021). A site's number counts its element's sites in the structure's order."], "caution": "Some of these results are doubtful; see the notes after them.", "structure": {"cell": {"a": 8.021, "c": 19.932}, "sites": [["Y", "6c", 0, 0, 0.2573], ["Y", "18h", 0.1645, 0.8355, 0.5894], ["P", "3a", 0, 0, 0], ["P", "9e", 0.5, 0, 0], ["Se", "9d", 0.5, 0, 0.5], ["S", "3b", 0, 0, 0.5]], "relaxed_in": "r²SCAN", "starting_structure": "a calculated one from the Alexandria database"}, "values": {"sites": {"Y1": {"Vzz_1e21_V_per_m2": 0.33, "asymmetry": 0.0}, "Y2": {"Vzz_1e21_V_per_m2": 0.84, "asymmetry": 0.27}, "P1": {"Vzz_1e21_V_per_m2": 0.37, "asymmetry": 0.0}, "P2": {"Vzz_1e21_V_per_m2": 0.46, "asymmetry": 0.19}, "Se": {"Vzz_1e21_V_per_m2": 0.58, "asymmetry": 0.81}, "S": {"Vzz_1e21_V_per_m2": 0.03}}}, "ground_state": {"method": "r²SCAN", "program": "dft", "energy_above_hull_meV_per_atom": 4, "magnetic_order": "none"}, "notes_on_the_results": {"notes": ["At S, a coarser mesh of k-points changes the gradient by 66%.", "By Löwdin's projections, S's p orbital along the axis of Vzz holds 1.60 electrons, and the two across it 1.61 each on average. These counts move charge from anions to cations, so they compare only between sites with like neighbours, and to about 0.03 electron. In our tests an imbalance of under 0.2 electron followed the gradient poorly.", "At Y1, Y2, P1, P2 and Se, a coarser mesh of k-points may change the gradient by up to a quarter, or by 0.04 × 10²¹ V/m² where it is small.", "At S the asymmetry comes out as 0.00, with Vzz along c, and 33S's coupling and highest NQR line as 0.053 and 0.026 MHz. Only Vzz is given as a value, and it shows only that the gradient is near zero, since in a metal so small a one may be mostly the k-mesh's noise.", "Where the asymmetry is near 1, Vzz's sign and axis say little."]}, "run_times": {"this_property": ["r²SCAN single point with electric field gradients (16 atoms, 8×8×8 k-mesh): 14 s on 16 vCPUs (AMD EPYC).", "r²SCAN single point with electric field gradients (16 atoms, 6×6×6 k-mesh): 34 s on 4 vCPUs (Intel Xeon).", "r²SCAN single point (16 atoms, 700 k-points): 20 s on 16 vCPUs (AMD EPYC).", "Together these used 11 vCPU-minutes."]}}